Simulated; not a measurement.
{"formula": "In2SeS2", "space_group": "P-3m1", "property": "point defect", "of": {"defect": "S vacancy"}, "method": {"name": "DD-RSH-CAM supercell at one k-point, with the atoms held where r²SCAN+rVV10 left them after a search in PBEsol, and corrected for its size", "program": "VASP 6.6.1, with our DFT code for the band gap and the permittivities, and pydefect 0.10.1 for the correction", "known_error": "Seven anion vacancies' levels were 0.2 eV from measured ones on average."}, "notes": ["Charges from +2 to 0 were calculated, in a supercell of 50 atoms whose images lie 10.2 Å apart. There, at one mean-value k-point, away from Γ, VASP relaxed eight defect structures with PBEsol, and then, with r²SCAN+rVV10, the best at each charge that the defect held. A relaxation stops, often at its first step in the second functional, once it is predicted to gain under 4 meV more in the first or 8 meV in the second, and that gain is counted. One that runs out of steps may have up to 50 meV left. The size correction (after Kumagai and Oba) uses a static permittivity taken as 8 to over 200 by axis. In our DFT code's perturbation theory with r²SCAN a polar vibration is imaginary, at 56i cm⁻¹, so the crystal has no static permittivity of its own, and that vibration is taken as real and very soft.", "A shallow level's depth isn't the hybrid's own, since the model takes its mass and permittivity from the study in r²SCAN."], "caution": "Some of these results are doubtful; see the notes after them.", "values": {"host_band_gap_eV": 1.3, "stable_charges": [2, 1, 0], "further_charges_may_be_stable": true, "transition_levels": [{"charges": "+2/+1", "above_valence_band_eV": 1.3, "below_conduction_band_eV": 0.0, "kind": "shallow donor"}, {"charges": "+1/0", "above_valence_band_eV": 1.3, "below_conduction_band_eV": 0.0, "kind": "shallow donor"}]}, "structure": {"cell": {"a": 3.854, "c": 9.186}, "sites": [["In", "2d", "1/3", "2/3", 0.2049], ["Se", "1a", 0, 0, 0], ["S", "2d", "1/3", "2/3", 0.6649]], "relaxed_in": "r²SCAN+rVV10", "starting_structure": "a calculated one from the Alexandria database"}, "ground_state": {"method": "r²SCAN+rVV10", "program": "our DFT code", "energy_above_hull_meV_per_atom": 35, "magnetic_order": "none"}, "notes_on_the_results": {"notes": ["By its imaginary polar vibration the perfect crystal would distort at 0 K, and these numbers are for the undistorted form.", "VASP then ran DD-RSH-CAM on two of the defect's structures and on the perfect cell, with the atoms held. Those are the states that were stable in r²SCAN or might become so, and the hybrid hasn't tested any other charge. The valence-band top is the perfect cell's highest level, moved by r²SCAN's step from its k-point to the true top, and the gap of 1.3 eV is DD-RSH-CAM's by our DFT code. DD-RSH-CAM's share of exact exchange falls from 100% at short range to 13% at long range, which is the inverse of the crystal's electronic permittivity, and is half way between at 0.4 Å.", "As the Fermi level rises through the gap, the defect's charge goes from +2 to +1, then 0. (+2/+1) is shallow: no deeper state of its electron was found, and a hydrogen-like model with a calculated band mass of 0.26 free-electron masses binds it by under 0.01 eV. (+1/0) is shallow: no deeper state of its electron was found, and a hydrogen-like model with a calculated band mass of 0.26 free-electron masses binds it by under 0.01 eV. No negative state was found to be stable in the gap.", "Counting from the valence-band top, the study from r²SCAN+rVV10's energies, in HSE06's gap of 1.1 eV, has (+2/+1) shallow, under 0.01 eV from the conduction-band bottom by a hydrogen-like model; (+1/0) shallow, under 0.01 eV from the conduction-band bottom by a hydrogen-like model.", "At a charge of +2, its 3 nearest In (at first 2.53 Å away) move about 0.35 Å outwards.", "In DD-RSH-CAM some of the charge is in a band at a charge of +1, so that state is left out.", "No run was made at a negative charge, since the search stops where PBEsol shows no level of the defect's own for more electrons, so such a state isn't ruled out.", "These further numbers aren't settled. A state at a charge of +1 isn't counted, since some of the charge is in a band. If it is counted, then by DD-RSH-CAM's own states, at +2 and +1, (+2/+1) lies 0.95 eV inside the conduction band. The energy of so spread an electron depends on the cell. At its one k-point, the perfect crystal's lowest empty level lies 0.66 eV above the conduction-band bottom, and the electron gains up to 0.22 eV by exchange with itself.", "The remaining notes are on the crystal's structure and ground state.", "The crystal's relaxation moved far from the starting structure.", "The crystal's relaxation began in space group C2/m with 10 atoms in the primitive cell, and ended within 0.03 Å of the higher symmetry of space group P-3m1.", "At its size, the gap in r²SCAN+rVV10 is typically 20 to 40% too narrow, by our tests, and can be under half the real one."]}, "run_times": {"this_property": ["Our DFT code, r²SCAN DFPT permittivity and Born charges with their ground state (5 atoms, 243 k-points, 576-point k-mesh for the density and further k-points of its own for the field's response): 28 s on 16 vCPUs (AMD EPYC).", "Our DFT code, RPA@r²SCAN dielectric matrix at one q-point with its ground state (5 atoms, 4 k-points, 1,061 empty bands, 150 eV screening cutoff): 8 s on 16 vCPUs (Intel Xeon).", "Our DFT code, DD-RSH-CAM single point (5 atoms, 144 k-points): 18 s on 16 vCPUs (Intel Xeon).", "Our DFT code, DD-RSH-CAM's screened stand-in single point with band energies (5 atoms, 144 k-points, bands at 3 k-points): 56 s on 16 vCPUs (Intel Xeon).", "Our DFT code, r²SCAN single point, 2 runs (5 atoms): 6 s (72 k-points) and 8 s (400 k-points) on 4 vCPUs (AMD EPYC).", "Our DFT code, r²SCAN single point with band energies, 4 runs (5 atoms, 243 k-points): from 6 s (bands at 26 k-points) to 8 s (bands at 140 k-points) on 4 vCPUs (AMD EPYC), summing to 27 s.", "Our DFT code, HSE06 single point with band energies (5 atoms, 144 k-points, bands at 3 k-points): 40 s on 16 vCPUs (Intel Xeon).", "Our DFT code, r²SCAN single point with band energies (5 atoms, 243 k-points, bands at 4 k-points): 4 s on 4 vCPUs (AMD EPYC).", "Our DFT code, r²SCAN DFPT Γ-point phonons, permittivity and Born charges with their ground state (5 atoms, 243 k-points, 576-point k-mesh for the density and further k-points of its own for the field's response): 51 s on 16 vCPUs (Intel Xeon).", "pydefect, finite-size charge corrections, 8 runs: 3 to 6 s each on 4 vCPUs (AMD EPYC), summing to 39 s.", "Its runs, timed or not, include those on the perfect crystal, and the semilocal search for the defect's structures."]}}